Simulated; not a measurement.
{"formula": "NdPt", "space_group": "Pnma", "property": "Bader charges", "method": {"name": "r²SCAN, with Bader's analysis of the density", "program": "our DFT code", "known_error": "In our tests on ten compounds of lanthanides with 4f in the core, our DFT code's charge on the lanthanide was 0.03 to 0.08 e higher than VASP's, and no other element's differed by more."}, "notes": ["A Bader charge is not an oxidation state: in a salt it's usually smaller, and in an alloy it also counts how the atoms share the space.", "Our own script averages the atoms' charges, and gives any maximum of the density on a bond between two like atoms of a non-metal or metalloid to those atoms.", "Electrons between the atoms, as in an electride, count as an atom's unless the density has a maximum there.", "The values leave out spin–orbit coupling.", "The remaining notes are on the crystal's structure and ground state.", "Nd is calculated as trivalent, with its 4f electrons held in the core, so their moment and levels are left out. Its PAW file is pslibrary's, regenerated with an added f projector that was set by agreement with VASP.", "The ground state's values with spin–orbit coupling are our DFT code's without it, plus the changes that VASP finds in r²SCAN, since our DFT code can't add it with our PAW files that hold 4f electrons in the core."], "values": {"mean_charges_e": {"Nd": 1.55, "Pt": -1.55}, "mean_basin_volumes_Å3": {"Nd": 19.8, "Pt": 28.3}}, "structure": {"cell": {"a": 7.36, "b": 4.58, "c": 5.708}, "sites": [["Nd", "4c", 0.1828, 0.25, 0.1392], ["Pt", "4c", 0.0444, 0.25, 0.6527]], "relaxed_in": "r²SCAN", "starting_structure": "a calculated one from the Materials Project"}, "ground_state": {"method": "r²SCAN", "program": "our DFT code", "energy_above_hull_meV_per_atom": 0, "magnetic_order_without_4f_moments": "none"}, "run_times": {"this_property": ["Our DFT code, r²SCAN single point with Bader charges (8 atoms, 480 k-points): 32 s on 4 vCPUs (AMD EPYC)."]}}